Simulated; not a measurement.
{"material": "amorphous SiO₂/largely crystalline HfO₂ with an oxide layer of 75% Lu and 25% Ge", "family": "dipole layers between amorphous silica and largely crystalline hafnia", "design": {"dopant": "Ge", "codopant": "Lu", "share": 75}, "added_cations_1e14_per_cm2": {"Ge": 1.81, "Lu": 5.44}, "method": "Learned potentials made this structure. NEP89 quenched the two films, and PET-MAD relaxed them, and then, with every mass set to 25 u, melted the middle of the stack at 5000 K, held it at 3200 K for 4.5 ps, cooled it to 1400 K in 9 ps and then to 100 K, and relaxed it. r²SCAN at 500 eV (PAW, Γ point, dipole correction) then relaxed it for up to 12 steps, towards 0.12 eV/Å. Atoms tagged 0 stayed where the potentials put them, and those tagged 2 moved as one body. The undoped stacks' and crystalline oxides' values were calculated beforehand in the DFT code, with the same PAW files. A threshold shift is the vacuum step of a blank, which is the same stack with a layer of HfO₂, less this stack's.", "check_against_measurements": "This method missed its check: for six elements, differences between mean shifts were 0.32 V off, where 0.25 was allowed and predicting no change gives 0.44. That supports a large change's direction, and not its size. The other quantities are unchecked. No measured shift was compared for Ge. No measured shift was compared for Lu.", "limits": "There is no silicon channel, gate metal or fixed charge, and the layer was put at the interface by hand. The potentials have no explicit long-range electrostatics. PET-MAD's energies favour large dipoles more than r²SCAN's do, so it probably exaggerates differences between layers. The slab's free faces can set its gap. The melt's height is fixed by an assumed volume for each oxide, which the added thickness mostly repeats.", "note": "This is one small glass. Its step scatters from glass to glass by 0.6 to 1.2 V, depending on the layer, so only the mean of many is a prediction. A state's shares are as the DFT code divides it among the atoms, and another division would give other shares.", "zero_of_the_shifts": "The blank only adds HfO₂ to HfO₂, which should shift nothing, yet its vacuum step lies 0.26 ± 0.05 V from that of the stack with no layer, for an unknown cause. So the zero of these shifts is unsure by about that much, and those from the blank were mostly more negative than the measured ones. This layer's mean shift is negative from the blank and positive from the stack with no layer, so the calculation doesn't show which way it moves a threshold.", "threshold_shift_of_all_cells_V": {"mean": -0.256, "standard_error": 0.082, "cells": 127, "mean_from_the_stack_with_no_layer": 0.015}, "r2SCAN": {"vacuum_step_hafnia_less_silica_eV": -2.119, "slab_gap_eV": 3.862, "highest_filled_state_shares": {"Si": 0.02, "O": 0.92, "Hf": 0.0, "Lu": 0.06, "Ge": 0.0}, "lowest_empty_state_shares": {"Si": 0.0, "O": 0.4, "Hf": 0.6, "Lu": 0.0, "Ge": 0.0}, "threshold_shift_V": -0.023, "largest_force_left_eV_per_angstrom": 0.107, "dopants": {"Ge": {"effective_coordination_number": 3.89, "oxygen_bond_angstrom": 1.762, "share_of_its_oxygens_on_Si": 0.12, "share_of_its_oxygens_on_Hf": 0.62}, "Lu": {"effective_coordination_number": 4.81, "oxygen_bond_angstrom": 2.215, "share_of_its_oxygens_on_Si": 0.57, "share_of_its_oxygens_on_Hf": 0.39}}, "Si_O_Si_bridges": 41, "oxygens_on_one_Si": 14, "O_O_bonds": 0}, "structure_from_the_learned_potentials": {"cell_angstrom": [10.5, 10.5, 29.0], "elements": "Si Si O O O Si O Si Si O O Si O O Si O O O O O O Si O O Si Si Si Si O O O Si O O O O Si O Si O O O O O Si O O O Si O O Si O Si O O Si O O O Si O Si O O O O O Si O Si O Hf O Hf O O O O O O O O O Hf Hf Hf Hf O O O O O O O Hf Hf Hf O O O O O Hf Hf O O O O Hf O Hf O O O Hf O Hf Hf O Hf O O Hf O O O O Hf Hf Hf O Hf O O O O O Hf O Hf O O O O Lu O O O Lu O O O Lu O Lu Lu Ge O O Lu O Ge O O", "tags": "110100111011100001001011010000100110001000000011011111000101111100111011111111111121212121222112112221222221222212122122121212212121112121111222111111111111111111111", "positions_angstrom": [[2.272, 4.363, 14.956], [5.778, 7.494, 9.531], [6.332, 1.3, 5.136], [3.98, 3.983, 11.355], [5.314, 8.679, 8.344], [4.929, 1.329, 5.99], [4.878, 1.549, 11.974], [7.981, 2.873, 10.125], [1.684, 9.342, 15.468], [9.841, 3.925, 6.864], [6.596, 3.193, 10.906], [0.042, 10.434, 11.737], [1.372, 3.536, 11.412], [1.359, 10.039, 5.383], [8.41, 9.022, 7.33], [3.289, 8.158, 5.563], [5.456, 6.79, 6.36], [6.606, 8.857, 13.419], [3.045, 9.826, 7.576], [9.927, 9.384, 6.901], [4.456, 6.642, 9.945], [8.284, 3.799, 7.325], [4.068, 0.1, 9.814], [2.436, 8.384, 16.559], [10.483, 0.13, 6.028], [6.775, 7.484, 12.564], [7.74, 1.018, 5.911], [6.879, 6.454, 7.054], [4.402, 2.863, 6.07], [0.426, 1.409, 6.898], [0.601, 1.121, 10.811], [3.821, 6.833, 6.342], [3.861, 0.31, 5.3], [5.671, 3.707, 13.325], [2.484, 3.828, 16.459], [8.003, 7.577, 6.725], [0.567, 2.962, 7.29], [3.082, 6.84, 7.821], [0.356, 2.698, 10.498], [7.867, 2.301, 6.897], [8.279, 9.181, 8.922], [9.19, 0.723, 5.157], [6.716, 6.516, 8.673], [3.444, 5.372, 5.716], [4.472, 10.071, 8.349], [1.948, 3.514, 6.715], [4.184, 2.723, 18.318], [6.424, 10.301, 10.717], [2.856, 9.693, 5.946], [9.564, 0.256, 19.122], [8.078, 1.33, 9.568], [3.448, 5.806, 8.979], [6.546, 7.752, 10.936], [5.301, 5.14, 13.982], [8.104, 3.951, 8.917], [0.556, 2.949, 8.908], [3.469, 4.04, 6.666], [0.564, 10.14, 16.453], [7.447, 10.14, 6.692], [10.231, 0.369, 13.307], [5.268, 3.126, 11.854], [0.888, 9.087, 11.756], [2.481, 4.713, 11.35], [2.354, 5.938, 12.353], [3.98, 4.497, 8.171], [5.157, 0.792, 7.524], [2.218, 5.339, 9.86], [8.984, 9.998, 11.311], [4.89, 0.107, 11.206], [7.414, 4.981, 6.629], [7.927, 10.294, 10.107], [3.793, 8.01, 14.413], [7.681, 6.628, 19.734], [2.409, 7.929, 20.186], [7.65, 1.29, 19.607], [6.187, 0.786, 15.246], [9.276, 2.623, 20.176], [8.282, 7.076, 13.042], [7.839, 8.015, 18.172], [1.059, 5.763, 17.862], [7.312, 5.389, 17.996], [9.337, 7.755, 20.307], [2.372, 9.59, 23.855], [5.956, 7.916, 20.076], [2.37, 2.906, 22.33], [2.491, 9.076, 18.479], [5.87, 8.155, 22.335], [9.451, 9.318, 17.561], [4.121, 6.752, 21.849], [5.906, 2.635, 20.19], [9.372, 9.587, 23.86], [7.62, 9.274, 22.042], [2.37, 1.53, 23.802], [5.985, 0.146, 19.841], [9.432, 4.813, 16.384], [4.123, 0.241, 23.427], [0.566, 1.542, 19.752], [9.206, 3.904, 18.151], [2.371, 6.781, 23.805], [0.621, 9.274, 22.039], [0.624, 6.753, 21.848], [4.173, 10.315, 18.159], [0.62, 4.024, 22.037], [5.871, 2.907, 22.33], [7.622, 0.24, 23.428], [2.368, 4.339, 23.856], [7.619, 6.754, 21.849], [2.352, 5.411, 19.926], [4.12, 1.503, 21.846], [7.621, 5.49, 23.428], [0.623, 1.502, 21.844], [9.371, 2.906, 22.329], [9.674, 7.439, 16.183], [5.872, 4.335, 23.859], [9.104, 1.727, 15.954], [4.12, 5.49, 23.43], [7.622, 1.502, 21.845], [5.867, 9.133, 18.342], [0.622, 5.49, 23.427], [9.371, 6.777, 23.802], [2.457, 3.996, 18.414], [4.121, 4.024, 22.041], [2.381, 2.675, 20.155], [9.371, 8.156, 22.334], [7.51, 2.785, 18.194], [4.124, 9.277, 22.038], [9.371, 1.526, 23.798], [9.434, 5.367, 19.502], [2.372, 8.157, 22.332], [4.141, 1.257, 19.668], [0.622, 0.241, 23.426], [2.136, 0.254, 19.55], [4.121, 6.455, 19.8], [5.874, 5.352, 20.104], [5.87, 9.584, 23.864], [2.484, 0.1, 14.853], [9.372, 4.337, 23.857], [0.544, 2.951, 18.267], [5.826, 4.003, 18.636], [8.513, 9.552, 15.641], [0.572, 6.716, 19.721], [5.872, 1.524, 23.797], [7.622, 4.024, 22.04], [5.868, 6.776, 23.805], [0.944, 8.447, 14.334], [7.503, 6.795, 16.289], [5.834, 8.224, 16.444], [7.452, 0.09, 17.727], [4.178, 9.579, 12.223], [4.101, 6.918, 16.154], [0.517, 8.353, 18.469], [4.133, 7.803, 18.312], [4.228, 5.244, 18.068], [0.566, 1.479, 14.901], [5.66, 6.302, 12.903], [4.928, 9.791, 14.299], [9.35, 8.758, 13.784], [7.718, 0.671, 15.957], [5.973, 5.603, 15.39], [1.525, 3.196, 14.186], [2.482, 7.992, 12.715], [3.734, 5.03, 14.515], [0.214, 6.028, 16.324], [9.336, 3.068, 10.997], [1.411, 5.789, 15.096]]}, "structure_after_r2SCAN": {"cell_angstrom": [10.5, 10.5, 29.0], "elements": "Si Si O O O Si O Si Si O O Si O O Si O O O O O O Si O O Si Si Si Si O O O Si O O O O Si O Si O O O O O Si O O O Si O O Si O Si O O Si O O O Si O Si O O O O O Si O Si O Hf O Hf O O O O O O O O O Hf Hf Hf Hf O O O O O O O Hf Hf Hf O O O O O Hf Hf O O O O Hf O Hf O O O Hf O Hf Hf O Hf O O Hf O O O O Hf Hf Hf O Hf O O O O O Hf O Hf O O O O Lu O O O Lu O O O Lu O Lu Lu Ge O O Lu O Ge O O", "tags": "110100111011100001001011010000100110001000000011011111000101111100111011111111111121212121222112112221222221222212122122121212212121112121111222111111111111111111111", "positions_angstrom": [[2.378, 4.212, 14.864], [5.782, 7.494, 9.524], [6.332, 1.3, 5.136], [4.012, 3.928, 11.322], [5.314, 8.679, 8.344], [4.929, 1.329, 5.99], [4.88, 1.492, 11.984], [8.007, 2.849, 10.102], [1.773, 9.2, 15.423], [9.841, 3.925, 6.864], [6.595, 3.106, 10.844], [0.079, 10.412, 11.707], [1.399, 3.505, 11.382], [1.359, 10.039, 5.383], [8.41, 9.022, 7.33], [3.289, 8.158, 5.563], [5.456, 6.79, 6.36], [6.642, 8.782, 13.39], [3.045, 9.826, 7.576], [9.927, 9.384, 6.901], [4.456, 6.652, 9.947], [8.284, 3.799, 7.325], [4.076, 0.093, 9.817], [2.518, 8.212, 16.487], [10.483, 0.13, 6.028], [6.813, 7.418, 12.535], [7.74, 1.018, 5.911], [6.879, 6.454, 7.054], [4.402, 2.863, 6.07], [0.426, 1.409, 6.898], [0.613, 1.098, 10.776], [3.821, 6.833, 6.342], [3.861, 0.31, 5.3], [5.769, 3.61, 13.262], [2.529, 3.576, 16.343], [8.003, 7.577, 6.725], [0.567, 2.962, 7.29], [3.082, 6.84, 7.821], [0.364, 2.684, 10.486], [7.867, 2.301, 6.897], [8.279, 9.181, 8.922], [9.19, 0.723, 5.157], [6.716, 6.516, 8.673], [3.444, 5.372, 5.716], [4.472, 10.071, 8.349], [1.948, 3.514, 6.715], [4.277, 2.496, 18.213], [6.453, 10.288, 10.716], [2.856, 9.693, 5.946], [9.671, 0.036, 19.052], [8.134, 1.308, 9.552], [3.454, 5.808, 8.976], [6.569, 7.728, 10.924], [5.396, 5.031, 13.918], [8.104, 3.951, 8.917], [0.556, 2.949, 8.908], [3.469, 4.04, 6.666], [0.686, 9.986, 16.44], [7.447, 10.14, 6.692], [10.33, 0.331, 13.291], [5.291, 3.054, 11.808], [0.883, 9.036, 11.727], [2.517, 4.664, 11.329], [2.425, 5.86, 12.368], [3.98, 4.497, 8.171], [5.157, 0.792, 7.524], [2.231, 5.345, 9.868], [9.005, 9.984, 11.32], [4.916, 0.07, 11.193], [7.414, 4.981, 6.629], [7.952, 10.286, 10.103], [3.854, 7.917, 14.342], [7.792, 6.38, 19.616], [2.52, 7.687, 20.098], [7.75, 1.066, 19.518], [6.323, 0.683, 15.219], [9.376, 2.39, 20.089], [8.316, 6.991, 13.016], [7.937, 7.805, 18.089], [1.211, 5.582, 17.765], [7.414, 5.17, 17.866], [9.435, 7.496, 20.211], [2.476, 9.323, 23.755], [6.061, 7.664, 19.988], [2.474, 2.639, 22.23], [2.583, 8.858, 18.409], [5.973, 7.888, 22.235], [9.563, 9.114, 17.49], [4.224, 6.485, 21.749], [6.0, 2.4, 20.084], [9.475, 9.32, 23.76], [7.724, 9.007, 21.943], [2.473, 1.263, 23.702], [6.088, -0.087, 19.76], [9.58, 4.612, 16.269], [4.226, -0.026, 23.327], [0.666, 1.33, 19.65], [9.294, 3.654, 17.983], [2.474, 6.514, 23.705], [0.724, 9.007, 21.94], [0.727, 6.486, 21.748], [4.277, 10.096, 18.078], [0.724, 3.757, 21.937], [5.974, 2.64, 22.23], [7.725, -0.027, 23.328], [2.472, 4.072, 23.756], [7.722, 6.487, 21.749], [2.46, 5.167, 19.84], [4.223, 1.236, 21.746], [7.725, 5.223, 23.328], [0.727, 1.235, 21.744], [9.474, 2.639, 22.229], [9.794, 7.263, 16.145], [5.976, 4.068, 23.759], [9.226, 1.606, 15.976], [4.224, 5.223, 23.331], [7.726, 1.235, 21.745], [5.974, 8.906, 18.27], [0.725, 5.223, 23.328], [9.475, 6.51, 23.703], [2.557, 3.773, 18.302], [4.225, 3.757, 21.942], [2.483, 2.447, 20.061], [9.474, 7.889, 22.234], [7.594, 2.554, 18.102], [4.227, 9.01, 21.938], [9.474, 1.259, 23.698], [9.549, 5.13, 19.34], [2.475, 7.89, 22.233], [4.241, 1.036, 19.564], [0.725, -0.026, 23.326], [2.235, 0.042, 19.452], [4.22, 6.217, 19.691], [5.975, 5.104, 19.993], [5.974, 9.317, 23.764], [2.587, -0.035, 14.829], [9.475, 4.07, 23.757], [0.646, 2.736, 18.165], [5.922, 3.782, 18.514], [8.658, 9.417, 15.557], [0.676, 6.477, 19.616], [5.975, 1.257, 23.697], [7.725, 3.757, 21.94], [5.972, 6.508, 23.705], [1.021, 8.339, 14.278], [7.618, 6.64, 16.173], [5.938, 8.07, 16.356], [7.569, -0.125, 17.661], [4.223, 9.517, 12.194], [4.194, 6.778, 16.046], [0.618, 8.144, 18.415], [4.236, 7.588, 18.221], [4.31, 5.019, 17.961], [0.722, 1.38, 14.899], [5.717, 6.216, 12.856], [4.981, 9.72, 14.28], [9.45, 8.674, 13.646], [7.854, 0.518, 15.92], [6.086, 5.46, 15.317], [1.638, 3.076, 14.041], [2.549, 7.941, 12.634], [3.844, 4.892, 14.485], [0.332, 5.853, 16.249], [9.348, 3.055, 10.995], [1.532, 5.636, 15.028]]}, "run_times": ["melt and quench of 2 cells with the learned potential PET-MAD, 64 runs (165 atoms): 2,014 to 6,081 s each on 4 vCPUs (AMD EPYC, Intel Xeon).", "r²SCAN relaxation, 128 runs (165 atoms): 111 to 1,196 s each on 16 vCPUs (AMD EPYC, Intel Xeon).", "HSE06 single point, 4 runs (165 atoms): 721 to 975 s each on 16 vCPUs (AMD EPYC, Intel Xeon)."]}